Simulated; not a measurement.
{"formula": "RaCoCm2S5", "space_group": "I4/mcm", "property": "band gap", "method": {"name": "HSE06, without phonons or spin–orbit coupling, but for the values that name the coupling", "program": "dft", "known_error": "We have no test on such magnets, and in our tests on four magnetic dioxides of actinides HSE06 missed the measured gap by 0.3 eV on average."}, "notes": ["Whether the gap is direct is judged in the zone of the magnetic cell, which is twice as large as the crystal's primitive cell and folds its bands.", "HSE06 can open a false gap in a magnetic chalcogenide, pnictide or intermetallic compound of V, Cr, Fe, Co or Ni that is really a metal, or make a real gap far too wide: in one of our tests three times the measured one.", "That is with the moments along c, and is only an estimate, since a magnet's band edges may be other states in the two methods.", "The remaining notes are on the crystal's structure and ground state.", "Nearly all the compounds of Cm and Ra from which the hull is built are copies of like elements' compounds, so a missing competing phase is likelier than usual.", "r²SCAN can choose the wrong magnetic order, or give one to a crystal that really has none."], "caution": "The crystal's structure or ground state is in some doubt; see the notes after the results.", "values": {"band_gap_eV": 1.93, "gap_type": "direct", "least_direct_gap_eV": 1.93, "band_gap_with_spin_orbit_eV": 1.91}, "structure": {"cell": {"a": 7.821, "c": 13.601}, "sites": [["Ra", "4a", 0, 0, 0.25], ["Co", "4b", 0, 0.5, 0.25], ["Cm", "8h", 0.1632, 0.6632, 0], ["S", "4c", 0, 0, 0], ["S", "16l", 0.1449, 0.6449, 0.3675]], "relaxed_in": "r²SCAN", "starting_structure": "a guess, made by putting other elements into another crystal's structure, with its cell estimated from like compounds, by learned potentials and a fit to DFT's volumes"}, "ground_state": {"method": "r²SCAN", "program": "dft", "energy_above_hull_meV_per_atom": 12, "band_gap_eV": 0.7, "band_gap_with_spin_orbit_eV": 0.69, "magnetic_order": "antiferromagnetic"}, "notes_on_the_results": {"notes": ["The gap with spin–orbit coupling is HSE06's, less the 0.02 eV that the coupling takes from the gap in r²SCAN on this structure.", "The coupling changes the ground state's gap by at most a third, and on average narrows its direct gaps by under a third of the least one, so the bands are taken not to be inverted by it.", "The remaining notes are on the crystal's structure and ground state.", "The ground state's band edges weren't searched for again with spin–orbit coupling, so its gap with that may be too wide."]}, "run_times": {"this_property": ["HSE06 single point (36 atoms, 8 k-points, spin-polarised): 5.3 min on 32 vCPUs (Intel Xeon)."]}}